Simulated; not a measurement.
{"formula": "Ba2InAlO5", "space_group": "P6_3/mmc", "property": "Seebeck coefficient against doping and temperature", "of": {"carriers": "electrons"}, "method": {"name": "Boltzmann equation at a constant relaxation time, on HSE06's bands with spin–orbit coupling, as our own script fitted them to its levels and r²SCAN's", "program": "The DFT code and BoltzTraP2 26.3.1", "known_error": "In our only tests with gaps over 1 eV in r²SCAN, on three oxides and TiCoSb, whose gaps reach 2.2 eV, it fell short of all 14 measured coefficients, typically by a third."}, "notes": ["BoltzTraP2 interpolated the bands from 58 k-points that symmetry leaves distinct, and misses further points near the edges by about 2 meV.", "Each mass is that of one parabolic band with as many electrons and the same conductivity or Seebeck coefficient.", "The values without an axis are for grains of all orientations side by side.", "While one sign of carrier conducts, the coefficient depends on how the relaxation time changes with energy, and not on its length. The second set of values has scattering in proportion to the density of states, which in doped crystals missed measurements by more, nearly always falling short, and sometimes had the wrong sign.", "The highest power factor is sought among the dopings of 10¹⁷ to 10²¹ per cm³ that give the coefficient the carriers' own sign, and leave the Fermi level within 0.5 eV of the gap.", "Doping only moves the Fermi level in the static crystal's bands, which is crude at 10²¹ per cm³. Phonon drag and polarons are left out, and whether the crystal can be so doped or so heated isn't calculated.", "The remaining notes are on the crystal's structure and ground state.", "A real form can lie above another if it is made at high pressure or temperature. DFT can also misrank two forms, as r²SCAN puts rutile above anatase, and hcp Co above bcc.", "The gap of an oxide of Zn, Cd, In or tetravalent Sn in r²SCAN is often half the real one."], "caution": "Some of these results are doubtful; see the notes after them.", "structure": {"cell": {"a": 5.86, "c": 19.765}, "sites": [["Ba", "2a", 0, 0, 0], ["Ba", "2c", "1/3", "2/3", 0.25], ["Ba", "4f", "1/3", "2/3", 0.6057], ["In", "4f", "1/3", "2/3", 0.0667], ["Al", "4e", 0, 0, 0.1631], ["O", "2b", 0, 0, 0.25], ["O", "6g", 0.5, 0, 0], ["O", "12k", 0.1633, 0.3266, 0.1338]], "relaxed_in": "r²SCAN", "starting_structure": "a measured one from the Crystallography Open Database"}, "values": {"net_doping_per_cm3": [1e+18, 1e+19, 1e+20, 1e+21], "seebeck_coefficient_microvolt_per_K": {"300 K": [-392, -204, -65, null], "600 K": [-486, -291, -117, null], "900 K": [-537, -340, -156, null]}, "seebeck_coefficient_with_scattering_by_density_of_states_microvolt_per_K": {"300 K": [-337, -155, -38, null], "600 K": [-431, -238, -73, null], "900 K": [-481, -285, -103, null]}, "seebeck_coefficient_by_axis_microvolt_per_K": {"a": {"300 K": [-391, -202, -68, null], "600 K": [-486, -291, -122, null], "900 K": [-542, -346, -164, null]}, "c": {"300 K": [-394, -208, -61, null], "600 K": [-485, -290, -107, null], "900 K": [-526, -329, -136, null]}}, "conductivity_over_relaxation_time_1e18_per_ohm_m_s": {"300 K": [0.06, 0.59, 5.6, null], "600 K": [0.056, 0.56, 5.2, null], "900 K": [0.052, 0.52, 4.8, null]}, "conductivity_over_relaxation_time_by_axis_1e18_per_ohm_m_s": {"a": {"300 K": [0.061, 0.6, 5.5, null], "600 K": [0.057, 0.56, 5.3, null], "900 K": [0.053, 0.53, 5.0, null]}, "c": {"300 K": [0.059, 0.57, 5.8, null], "600 K": [0.056, 0.56, 5.2, null], "900 K": [0.05, 0.5, 4.5, null]}}, "fermi_level_above_the_conduction_band_bottom_eV": {"300 K": [-0.05, 0.02, 0.16, null], "600 K": [-0.16, -0.04, 0.14, null], "900 K": [-0.3, -0.11, 0.11, null]}, "conductivity_mass_in_electron_masses": {"300 K": [0.47, 0.48, 0.51, null], "600 K": [0.5, 0.5, 0.54, null], "900 K": [0.54, 0.54, 0.59, null]}, "seebeck_mass_in_electron_masses": {"300 K": [0.45, 0.46, 0.48, null], "600 K": [0.47, 0.47, 0.47, null], "900 K": [0.47, 0.47, 0.46, null]}, "highest_power_factor_over_relaxation_time_1e10_W_per_m_K2_s": {"300 K": 2.9, "600 K": 7.5, "900 K": 12}, "doping_at_that_power_factor_per_cm3": {"300 K": 4e+19, "600 K": 7e+19, "900 K": 9e+19}, "seebeck_coefficient_at_that_power_factor_microvolt_per_K": {"300 K": -119, "600 K": -146, "900 K": -161}, "gap_of_these_bands_eV": 3.4}, "ground_state": {"method": "r²SCAN", "program": "dft", "energy_above_hull_meV_per_atom": 18, "magnetic_order": "none"}, "notes_on_the_results": {"notes": ["The bands are r²SCAN's, corrected by a fit to HSE06's own levels at 33 k-points. Near the edges the fit misses a point that is left out of it by about 1 meV, on average.", "The bands have a gap of 3.40 eV, against a gap of 2.46 eV in r²SCAN with spin–orbit coupling.", "Within 0.3 eV of their bottom, the conduction bands have minima at Γ (one valley).", "A null Seebeck coefficient at one doping is where the Fermi level would lie over 0.5 eV beyond the gap, which wasn't calculated.", "The remaining notes are on the crystal's structure and ground state.", "The crystal lies 18 meV per atom above another structure of this formula, one built by analogy with a form of Ba₂InGaO₅, in space group Imma."]}, "run_times": {"this_property": ["r²SCAN+SOC single point with band energies, 5 runs (36 atoms, 32 k-points): from 18 s (bands at 5 k-points) to 70 s (bands at 48 k-points) on 16 vCPUs, summing to 3.4 min.", "Gaussian-process model of a hybrid's correction to the bands, 3 runs: 1 s each on 4 vCPUs, summing to 3 s.", "HSE06+SOC single point with band energies, 5 runs (36 atoms, 9 k-points, bands at 6 k-points, light settings): 93 s to 3.3 min each on 32 vCPUs, summing to 13 min.", "BoltzTraP2, band interpolation and Boltzmann transport (36 atoms, 25 bands, 58 irreducible k-points): 4 s on 4 vCPUs (Intel Xeon).", "BoltzTraP2, band interpolation and search for valleys (36 atoms, 25 bands, 58 irreducible k-points): 2 s on 4 vCPUs (Intel Xeon).", "Together these used 7.7 vCPU-hours."]}}